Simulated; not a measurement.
{"formula": "Cs4TlCa3Br12", "space_group": "Im-3m", "property": "effective masses", "method": {"name": "r²SCAN+rVV10 without spin–orbit coupling or phonons, as the bare bands' conductivity masses, averaged over each edge's carriers at 300 K", "program": "The DFT code and BoltzTraP2 26.3.1", "known_error": "We have no test on magnets, whose masses depend strongly on the functional."}, "notes": ["The distance to the next band is the least at one k-point, among the states within 0.1 eV of the edge.", "The masses are averaged over magnetic domains.", "The moments are held in their order, which a real crystal may have lost at 300 K. Another order, even of nearly the same energy, can halve or double a heavy mass.", "The calculated cell is nearly 8 copies of a smaller one. That folds the bands, so the next band can be the same one, brought from another wavevector.", "The remaining notes are on the crystal's structure and ground state.", "r²SCAN+rVV10 can choose the wrong magnetic order, or give one to a crystal that really has none."], "caution": "Some of these results are doubtful; see the notes after them.", "values": {"electron_mass_mₑ": 2.3, "electron_density_of_states_mass_mₑ": 2.3, "effective_density_of_conduction_states_at_300_K_per_cm3": 8.7e+19, "distance_to_the_next_conduction_band_of_its_spin_eV": 3.69, "hole_mass_mₑ": 2.3, "hole_density_of_states_mass_mₑ": 3.5, "effective_density_of_valence_states_at_300_K_per_cm3": 1.7e+20, "distance_to_the_next_valence_band_of_its_spin_eV": 1.2}, "structure": {"cell": {"a": 11.383}, "sites": [["Cs", "8c", 0.25, 0.25, 0.25], ["Tl", "2a", 0, 0, 0], ["Ca", "6b", 0, 0.5, 0.5], ["Br", "12d", 0.25, 0, 0.5], ["Br", "12e", 0.2533, 0, 0]], "relaxed_in": "r²SCAN+rVV10", "starting_structure": "a calculated one from the Alexandria database"}, "ground_state": {"method": "r²SCAN+rVV10", "program": "dft", "energy_above_hull_meV_per_atom": 40, "magnetic_order": "antiferromagnetic", "kind_of_order_is_decided_in_this_method": false}, "notes_on_the_results": {"notes": ["The gap of these bands, 0.21 eV, is well under HSE06's, 0.63, so their edges may be other states than the real ones, or have other shapes.", "The remaining notes are on the crystal's structure and ground state.", "The ground state's band edges weren't searched for again with spin–orbit coupling, so its gap with that may be too wide.", "In r²SCAN+rVV10, a gap as narrow as this crystal's is often half the real one, or less.", "By the formula's charges, its Tl has a partly filled s shell, so in the real crystal those ions may split into two valences, and have no moments. In our tests the lowest forms of BaBiO₃, SrBiO₃ and BiO₂ had two Bi sites and no moments."]}, "run_times": {"this_property": ["r²SCAN+rVV10 single point with band energies, 7 runs (40 atoms, 108 k-points, spin-polarised): from 2.3 min (bands at 15 k-points) to 9.1 min (bands at 103 k-points) on 16 vCPUs (Intel Xeon), summing to 43 min.", "BoltzTraP2, band interpolation and Boltzmann transport (40 atoms, 4 bands, 327 irreducible k-points): 2 s on 4 vCPUs (AMD EPYC).", "Together these used 11 vCPU-hours."]}}